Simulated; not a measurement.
{"formula": "MgSO3·6H2O", "space_group": "R3", "property": "band gap", "method": {"name": "HSE06, without phonons or spin–orbit coupling, but for the values that name the coupling", "program": "dft", "known_error": "In our tests on crystals of molecules or rare-gas atoms, HSE06's gap was 2 to 4.6 eV narrower than our G₀W₀'s and 3.8 narrower than one measured band gap, though 0.3 above one edge of absorption."}, "notes": ["Coordinates of k are in the reciprocal axes of the conventional cell."], "structure": {"cell": {"a": 8.729, "c": 9}, "sites": [["Mg", "3a", 0, 0, -0.0021], ["H", "9b", 0.0143, 0.5977, 0.7869], ["H", "9b", 0.026, 0.8438, 0.2485], ["H", "9b", 0.035, 0.4793, 0.5042], ["H", "9b", 0.1269, 0.3626, 0.5015], ["S", "3a", 0, 0, 0.5034], ["O", "9b", 0.0009, 0.8101, 0.1419], ["O", "9b", 0.0524, 0.8725, 0.4309], ["O", "9b", 0.1318, 0.4676, 0.5465]], "relaxed_in": "r²SCAN+rVV10", "starting_structure": "a measured one from the Crystallography Open Database"}, "values": {"band_gap_eV": 6.58, "gap_type": "indirect", "valence_top_at": "zone-boundary point k = (0, 1, 0.5)", "conduction_bottom_at": "Γ", "least_direct_gap_eV": 6.79, "least_direct_gap_at": "Γ", "band_gap_with_spin_orbit_eV": 6.58}, "ground_state": {"method": "r²SCAN+rVV10", "program": "dft", "energy_above_hull_meV_per_atom": 17, "band_gap_eV": 5.46, "magnetic_order": "none"}, "notes_on_the_results": {"notes": ["Spin–orbit coupling doesn't change the gap in r²SCAN on this structure, and so is taken not to change HSE06's."]}, "run_times": {"this_property": ["HSE06 single point with band energies (23 atoms, 54 k-points, bands at 4 k-points): 22 s on 16 vCPUs (AMD EPYC).", "r²SCAN single point (23 atoms, 54 k-points): 10 s on 4 vCPUs (AMD EPYC).", "r²SCAN single point (23 atoms, 250 k-points): 9 s on 16 vCPUs (AMD EPYC).", "r²SCAN single point with band energies (23 atoms, 54 k-points, bands at 70 k-points): 8 s on 16 vCPUs (AMD EPYC).", "r²SCAN single point with band energies (23 atoms, 54 k-points, bands at 13 k-points): 10 s on 4 vCPUs (AMD EPYC).", "r²SCAN+SOC single point with band energies (23 atoms, 54 k-points, with a search for the band edges over many further k-points): 21 s on 16 vCPUs (AMD EPYC).", "Together these used 17 vCPU-minutes.", "Of these, the runs added for a study of the band edges with spin–orbit coupling (methods run: r²SCAN, r²SCAN+SOC) used 11 vCPU-minutes.", "A calculation may also rest on runs that weren't added for it."]}}